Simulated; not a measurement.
{"formula": "Cu2HgO4", "space_group": "I4_1/amd", "property": "phonon spectrum", "method": {"name": "harmonic phonons by finite displacements in r²SCAN", "program": "The DFT code for the forces and phonopy 4.13 for the interpolation, with our own scripts for the force constants and sums", "known_error": "In our tests of r²SCAN on insulators without moments, the highest optical frequency at Γ, without any longitudinal shift, was typically 1.3% from the measured one (91 crystals) and the entropy at 298 K 1.2% (62), with nine in ten within about 6 and 4%, but one soft polar mode was 30% too low."}, "notes": ["The force constants are from frozen waves at 4 distinct wavevectors, on a superlattice that is at least 10 Å across.", "The LO–TO splitting is from Born charges and ε∞ found by perturbation theory with r²SCAN.", "The optical frequencies at Γ are without the shift of the longitudinal modes.", "The sums over the modes are given whether or not the crystal survives to each temperature, and leave out anharmonicity and thermal expansion.", "An instability between the calculated wavevectors could be missed, as could a weak one to a uniform strain.", "The Debye temperature is that of a Debye spectrum with the same mean frequency, and can lie far from the usual one, which rests on the sound waves.", "The dispersion's lines are in the reciprocal axes of the conventional cell, and run from Γ up to the wave that doubles the primitive cell. A point with * is interpolated, which is least sure for the lowest branches, and can make a real mode imaginary. At ζ = 0 the longitudinal modes have their shift for that direction.", "Wavevectors q are in the reciprocal axes of the conventional cell.", "The values leave out spin–orbit coupling.", "The remaining notes are on the crystal's structure and ground state.", "r²SCAN binds monovalent Cu in oxides too weakly against divalent Cu and the metal, by about 0.1 eV for each Cu atom in our test against measurement. So it makes Cu₂O unstable against CuO and Cu, though the real one is stable.", "In our tests on oxides and fluorides of Cu or Ag that is beyond divalent, the gap in r²SCAN was typically 45 to 65% narrower than HSE06's, which may itself be too wide."], "structure": {"origin_choice": 2, "cell": {"a": 5.452, "c": 11.724}, "sites": [["Cu", "8c", 0, 0, 0], ["Hg", "4b", 0, 0.25, 0.375], ["O", "16h", 0, 0.0283, 0.7651]], "relaxed_in": "r²SCAN", "starting_structure": "a guess, made by putting other elements into another crystal's structure, and relaxing or resizing it with learned potentials"}, "values": {"has_imaginary_modes": false, "highest_frequency_cm-1": 680, "optical_frequencies_at_gamma_cm-1": [16, 16, 47, 47, 85, 115, 115, 129, 142, 169, 169, 250, 255, 255, 264, 290, 305, 329, 352, 352, 352, 403, 448, 451, 451, 476, 477, 573, 573, 585, 594, 595, 595, 623, 624, 639, 648, 648, 649], "highest_longitudinal_frequency_at_gamma_cm-1": 672, "frequencies_at_zone_boundary_cm-1": {"q = (0, 0, 1)": [20, 20, 23, 23, 56, 56, 70, 70, 112, 112, 139, 139, 162, 162, 257, 257, 264, 264, 295, 295, 351, 351, 354, 354, 439, 439, 452, 452, 476, 476, 570, 570, 590, 590, 596, 596, 624, 624, 646, 646, 648, 648], "q = (1/2, 0, 1/2)": [24, 25, 40, 43, 54, 57, 70, 119, 138, 141, 142, 142, 157, 166, 241, 243, 258, 273, 286, 310, 312, 331, 357, 369, 370, 419, 480, 504, 515, 517, 564, 583, 585, 592, 592, 599, 599, 603, 604, 650, 655, 680], "q = (1/2, 1/2, 0)": [36, 36, 43, 43, 70, 70, 128, 128, 132, 132, 170, 170, 172, 172, 236, 236, 240, 240, 315, 315, 325, 325, 342, 342, 376, 376, 528, 528, 532, 532, 575, 575, 579, 579, 604, 604, 614, 614, 616, 616, 623, 623]}, "dispersion_cm-1": {"(ζ, 0, 0)": {"ζ = 0": [0, 0, 0, 16, 38, 47, 47, 85, 115, 127, 129, 142, 169, 170, 250, 255, 255, 264, 290, 305, 329, 352, 352, 354, 403, 448, 451, 451, 475, 477, 573, 573, 585, 594, 595, 623, 624, 634, 639, 648, 649, 672], "ζ = 1/2*": [23, 26, 41, 42, 53, 60, 69, 119, 138, 140, 142, 143, 157, 166, 241, 243, 258, 276, 282, 310, 312, 332, 360, 362, 374, 419, 480, 504, 515, 517, 564, 583, 585, 592, 592, 599, 599, 603, 604, 651, 654, 680], "ζ = 1": [20, 20, 23, 23, 56, 56, 70, 70, 112, 112, 139, 139, 162, 162, 257, 257, 264, 264, 295, 295, 351, 351, 354, 354, 439, 439, 452, 452, 476, 476, 570, 570, 590, 590, 596, 596, 624, 624, 646, 646, 648, 648]}, "(ζ, ζ, 0)": {"ζ = 0": [0, 0, 0, 16, 38, 47, 47, 85, 115, 127, 129, 142, 169, 170, 250, 255, 255, 264, 290, 305, 329, 352, 352, 354, 403, 448, 451, 451, 475, 477, 573, 573, 585, 594, 595, 623, 624, 634, 639, 648, 649, 672], "ζ = 1/4*": [26, 38, 39, 54, 54, 54, 112, 126, 129, 130, 137, 140, 163, 166, 211, 221, 282, 290, 295, 304, 319, 329, 348, 350, 376, 422, 494, 496, 496, 507, 575, 578, 585, 589, 601, 602, 603, 628, 628, 632, 643, 662], "ζ = 1/2": [36, 36, 43, 43, 70, 70, 128, 128, 132, 132, 170, 170, 172, 172, 236, 236, 240, 240, 315, 315, 325, 325, 342, 342, 376, 376, 528, 528, 532, 532, 575, 575, 579, 579, 604, 604, 614, 614, 616, 616, 623, 623]}, "(0, 0, ζ)": {"ζ = 0": [0, 0, 0, 16, 16, 47, 47, 85, 115, 115, 129, 145, 169, 169, 250, 255, 255, 264, 290, 305, 348, 352, 352, 352, 426, 448, 451, 451, 475, 477, 573, 573, 585, 594, 595, 595, 623, 624, 643, 648, 648, 649], "ζ = 1/2*": [15, 15, 19, 19, 39, 51, 51, 84, 113, 113, 132, 144, 165, 165, 252, 260, 260, 262, 291, 301, 350, 352, 353, 353, 430, 445, 451, 451, 475, 476, 571, 571, 586, 593, 595, 595, 624, 624, 643, 648, 648, 648], "ζ = 1": [20, 20, 23, 23, 56, 56, 70, 70, 112, 112, 139, 139, 162, 162, 257, 257, 264, 264, 295, 295, 351, 351, 354, 354, 439, 439, 452, 452, 476, 476, 570, 570, 590, 590, 596, 596, 624, 624, 646, 646, 648, 648]}}, "density_of_states": {"bin_width_cm-1": 40, "percent_of_modes": [6, 9, 2, 11, 6, 3, 4, 7, 8, 3, 2, 2, 6, 2, 13, 10, 5]}, "mean_frequency_cm-1": 343, "mean_frequency_by_element_cm-1": {"Cu": 273, "Hg": 68, "O": 447}, "debye_temperature_of_the_mean_frequency_K": 659, "widest_gap_cm-1": 23, "branch_groups": [{"branches": 30, "range_cm-1": [0, 541], "kinetic_energy_percent": {"O": 48, "Cu": 32, "Hg": 20}}, {"branches": 12, "range_cm-1": [564, 680], "kinetic_energy_percent": {"O": 80, "Cu": 20}}], "zero_point_energy_meV_per_atom": 63.9, "vibrational_free_energy_meV_per_atom": {"50 K": 63, "100 K": 60, "200 K": 47, "298 K": 26, "600 K": -73, "1000 K": -260}, "vibrational_entropy_J_per_K_mol_atoms": {"50 K": 3.8, "100 K": 8.4, "200 K": 16.7, "298 K": 23.6, "600 K": 38.6, "1000 K": 50.7}, "isochoric_heat_capacity_J_per_K_mol_atoms": {"50 K": 4.8, "100 K": 8.9, "200 K": 15.3, "298 K": 19.1, "600 K": 23.2, "1000 K": 24.3}, "isochoric_specific_heat_at_298_K_J_per_g_K": 0.342, "mean_on_site_force_constant_N_per_m": {"Cu": 417, "Hg": 102, "O": 214}, "rms_displacement_along_one_axis_at_298_K_Å": {"Cu": 0.104, "Hg": 0.147, "O": 0.113}, "rms_displacement_along_one_axis_at_0_K_Å": {"Cu": 0.042, "Hg": 0.043, "O": 0.058}, "rms_displacement_by_axis_at_298_K_Å": {"Cu": {"c": 0.12, "perpendicular to c": 0.095}, "Hg": {"c": 0.103, "perpendicular to c": 0.165}, "O": {"c": 0.129, "perpendicular to c": 0.104}}}, "ground_state": {"method": "r²SCAN", "program": "dft", "energy_above_hull_meV_per_atom": 40, "magnetic_order": "none"}, "notes_on_the_results": {"notes": ["The zone's boundary is listed only where a wave doubles the cell. The softest mode there has 56% of its kinetic energy on Hg, 28% on Cu and 15% on O, and moves the atoms mostly perpendicular to c.", "The remaining notes are on the crystal's structure and ground state.", "Another structure of this formula, one built by analogy with a form of Cu₂CdO₄, in space group I4_1/a, lies 40 meV per atom below the crystal."]}, "run_times": {"this_property": ["r²SCAN single point (14 atoms, 288 k-points): 17 s on 4 vCPUs (AMD EPYC).", "r²SCAN single point, 34 runs: from 19 s (14 atoms, 288 k-points) to 68 s (28 atoms, 144 k-points) on 16 vCPUs (AMD EPYC), summing to 23 min.", "r²SCAN DFPT permittivity and Born charges with their ground state (14 atoms, 147 k-points, further k-points of its own for the field's response): 20 s on 16 vCPUs (AMD EPYC).", "phonopy, phonon spectrum and thermal properties from given force constants (14 atoms): 4 s on 4 vCPUs (AMD EPYC).", "phonopy, phonon density of states from given force constants (14 atoms): 3 s on 4 vCPUs (AMD EPYC).", "phonopy, phonon dispersion from given force constants (14 atoms): 2 s on 4 vCPUs (AMD EPYC).", "Together these used 6.3 vCPU-hours."]}}